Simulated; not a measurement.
{"formula": "PbS", "space_group": "Fm-3m", "property": "relaxed structure and formation energy", "method": {"name": "r²SCAN+rVV10", "program": "dft", "known_error": "On compounds with a large volume per atom in our tests, it missed measured formation enthalpies by 0.06 eV per atom and volumes by 1.7% on average. Its competing phases and elements may have used any of our builds. Put on one zero, their energies agreed within 0.13 meV per atom in nine of ten, but about one magnetic run in fifty ended in another state."}, "notes": ["A learned potential took the relaxation's first steps, and DFT finished it. No distortion of lower symmetry was looked for, except any that an order of spins or orbitals brings, so the crystal may be unstable against one.", "The values with spin–orbit coupling rest on a further run, with no atom moved. All the others leave it out. In our tests on four compounds of Pb, formation energies lay 0.12 eV per atom below measured enthalpies on average without the coupling, and 0.03 below with it.", "The hull is built from a list of measured and predicted phases of these elements, in the same method. Most of those were relaxed by a learned potential and then loosely by DFT, which in a few left the potential's cell as it was.", "Without spin–orbit coupling, which lowers free atoms of Tl, Pb, Bi and Po, the cohesive energy is too high.", "The formation energy is relative to fcc Pb and orthorhombic S₈.", "Its two gaps alone don't show whether spin–orbit coupling has inverted the bands.", "Without spin–orbit coupling, the gap in r²SCAN+rVV10 of a compound of Pb, Bi or Po can be far wider than the real one, as it is in PbTe and Bi₂Te₃.", "With spin–orbit coupling a gap in r²SCAN+rVV10 is usually too narrow, unless the bands are inverted, so it needn't be nearer the real one than the gap without."], "caution": "Some of these results are doubtful; see the notes after them.", "structure": {"cell": {"a": 5.941}, "sites": [["Pb", "4a", 0, 0, 0], ["S", "4b", 0.5, 0.5, 0.5]], "relaxed_in": "r²SCAN+rVV10", "before_relaxation": {"source": "a calculated one from the Materials Project", "space_group": "R3m", "cell": {"a": 4.225, "c": 10.356}, "sites": [["Pb", "3a", 0, 0, 0], ["S", "3a", 0, 0, 0.4945]]}}, "values": {"formation_energy_eV_per_atom": -0.671, "energy_above_hull_meV_per_atom": 0, "cohesive_energy_eV_per_atom": 3.76, "band_gap_eV": 0.58, "gap_is_direct": true, "least_direct_gap_eV": 0.58, "density_g_per_cm3": 7.58, "volume_Å3_per_atom": 26.22, "magnetic_order": "none", "formation_energy_with_spin_orbit_eV_per_atom": -0.551, "band_gap_with_spin_orbit_eV": 0.1, "least_direct_gap_with_spin_orbit_eV": 0.1, "dimensions_of_bonding": 3, "is_polar": false, "nearest_neighbours_Å": {"Pb–S": 2.97}, "neighbours": {"Pb": "6 S at 2.97 Å [PbS₆ octahedron]", "S": "6 Pb at 2.97 Å"}, "lowest_mixture_of_other_formulas": [{"formula": "PbS2", "space_group": "I4/mcm", "share_of_atoms": 0.75, "formation_energy_eV_per_atom": -0.421, "structure_is_from": "the Materials Project"}, {"formula": "Pb", "share_of_atoms": 0.25}], "energy_above_that_mixture_meV_per_atom": -356}, "measured": ["Measured at 250 K: a = 5.930 Å (Noda et al., Acta Crystallographica C, 1987; COD 9013402). The relaxed volume is 0.6% larger.", "The measured enthalpy of formation is −0.508 ± 0.023 eV per atom, at 298 K, by oxide melt solution calorimetry, taken here to be of the form with space group Fm-3m (Deore and Navrotsky, American Mineralogist, 2006).", "The measured band gap is 0.289 eV, at 4.2 K, by infrared absorption spectroscopy, on a natural sample, taken here to be of the form with space group Fm-3m (Lian, thesis, 2005).", "The measured distance between the levels that may invert is 0.289 eV, at 4.2 K, by infrared absorption, on a natural sample (Lian, thesis, 2005).", "The measured electron mass is 0.105 ± 0.015 mₑ, the longitudinal mass, at 4 K (quoted by Egerton, thesis, 1968).", "The measured hole mass is 0.075 ± 0.01 mₑ, the transverse mass, at 4 K (quoted by Egerton, thesis, 1968).", "The measured bulk modulus is 58.6 GPa (quoted by Schmitt, Treatise on Geophysics, 2015).", "Another published value of the bulk modulus is 51 GPa, by x-ray diffraction under pressure, on a powder (Knorr et al., arXiv:cond-mat/0210013, 2002).", "The measured isotropic shear modulus is 31.9 GPa (quoted by Schmitt, Treatise on Geophysics, 2015).", "The measured isotropic Poisson's ratio is 0.276 (quoted by Toher et al., arXiv:1611.05714, 2016).", "The measured hardness is 0.735 GPa, a mean Vickers hardness, by microindentation, on polished sections of the mineral (Young, thesis, 1961).", "The measured longitudinal speed of sound is 3.65 km/s, from the elastic moduli and density (assessed by Schmitt, Treatise on Geophysics, 2015).", "The measured transverse speed of sound is 2.05 km/s, from the shear modulus and density (assessed by Schmitt, Treatise on Geophysics, 2015).", "The measured pressure of the first change of structure is 2.5 GPa, to an orthorhombic phase, by x-ray diffraction, on a powder (Knorr et al., arXiv:cond-mat/0210013, 2002).", "The measured melting point is 1386 K (quoted by Mousatov and Hartnoll, arXiv:1908.04792, 2019).", "The measured heat capacity is 24.75 J/(K·mol of atoms), at 298 K (quoted by the CRC Handbook of Chemistry and Physics, 2000).", "The measured standard entropy is 45.85 J/(K·mol of atoms), at 298 K (assessed by Robie and Hemingway, U.S. Geological Survey Bulletin 2131, 1995).", "The measured thermal conductivity of the lattice is 2.48 W/(m K), at 300 K, by steady-state heat flow, on a piece of natural galena (Popov et al., Condensed Matter and Interphases, 2020).", "The measured highest zone-centre phonon that isn't an LO mode is 65 cm⁻¹, at 300 K (quoted by Zhang et al., Physical Review B, 2009).", "The measured static permittivity is 175, from measured optical phonon frequencies (quoted by Egerton, thesis, 1968).", "The measured electronic permittivity is 17.2 (quoted by Zhang et al., Physical Review B, 2009).", "The measured electron mobility is 560 cm²/(V s), at 295 K, by the Hall effect, on a single crystal (quoted by Egerton, thesis, 1968).", "The measured hole mobility is 610 cm²/(V s), at 295 K, by the Hall effect, on a single crystal (quoted by Egerton, thesis, 1968).", "The measured elastic constants are C₁₁ = 124 GPa and C₄₄ = 23 GPa, at 300 K (quoted by Zhang et al., Physical Review B, 2009).", "A measured enthalpy of formation is usually for about 298 K, and from the elements in their standard states. It includes zero-point motion and the heat that the compound and its elements take up from 0 K, which a calculated formation energy leaves out.", "A measured gap includes the effects of vibrations and of spin–orbit coupling, which usually narrow it, and an optical one is lower again by the exciton's binding. Where the gap is indirect, a value that isn't said to be direct or indirect may be the lowest direct gap.", "Measured: band gap 0.41 eV (bulk).", "Measured: band gap 0.46 eV (powder, diffuse reflectance).", "Measured: band gap 0.41 eV (powder, diffuse reflectance).", "Measured: cohesive energy 574.2 kJ/mol, or 2.976 eV per atom (298.15 K, atomisation enthalpy at 298 K).", "Measured: cohesive energy 570 kJ/mol (heats of formation).", "Measured: cohesive energy 574.2 kJ/mol (standard enthalpy of atomisation at 298 K).", "Measured: density 7.6 g/cm³ (galena).", "Measured: density 7500 kg/m³, or 7.5 g/cm³ (cubic, 299 K).", "Measured: density 7.61 g/cm³ (cubic).", "Measured: formation enthalpy -100 kJ/mol, or -0.518 eV/atom (298 K).", "Measured: formation enthalpy -98.3 kJ/mol (galena, 298.15 K).", "Measured: formation enthalpy -100 kJ/mol (298 K).", "Measured: smallest direct gap 0.41 eV (rocksalt, 300 K).", "Measured: volume 25.91 Å³/atom (150 K, diffraction)."], "notes_on_the_results": {"notes": ["With a gap as narrow as this crystal's, r²SCAN+rVV10 can put the wrong valley lowest, as it does in Ge.", "The crystal's relaxation began in space group R3m with 2 atoms in the primitive cell, and ended within 0.03 Å of the higher symmetry of space group Fm-3m.", "Through its 6 S, Pb shares edges with 12 Pb, and corners with 6 Pb (Pb–S–Pb 180°).", "No other structure of this formula was found to lie lower.", "The relaxed crystal is itself among the listed phases, and the Materials Project or the COD lists a sample in its space group.", "No moments survive from a start with parallel spins.", "The band gap is direct, at L."]}, "run_times": {"relaxation_and_ground_state": ["The learned potential PET-MAD, first guess at the structure, which DFT may not use (2 atoms): 18 s on 4 vCPUs (AMD EPYC).", "r²SCAN+rVV10 single point, 2 runs (2 atoms, 6×6×6 k-mesh): 5 s and 6 s (spin-polarised) on 4 vCPUs (AMD EPYC).", "r²SCAN+rVV10 relaxation, 2 runs (2 atoms): 8 s (9×9×9 k-mesh, 4 steps) and 9 s (7×7×7 k-mesh, 6 steps) on 4 vCPUs (AMD EPYC).", "r²SCAN+rVV10 single point with band energies, 2 runs (2 atoms, 432 k-points): 5 s (bands at 30 k-points) and 9 s (bands at 249 k-points) on 4 vCPUs (AMD EPYC).", "r²SCAN+rVV10+SOC single point with band energies, 2 runs (2 atoms, 6×6×6 k-mesh): 5 s (bands at 6 k-points) and 8 s (with a search for the band edges over many further k-points) on 4 vCPUs (AMD EPYC).", "Together these used 4.9 vCPU-minutes."]}}